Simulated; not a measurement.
{"formula": "KUVO6", "space_group": "P2_1/c", "property": "orbital make-up of the electronic states", "method": {"name": "r²SCAN, with Löwdin's projections of the states", "program": "our DFT code", "known_error": "In our tests on 61 crystals, our DFT code and VASP agreed within 0.05 eV on a centre and 1 point on a share nine times in ten, but another choice of orbitals often changes a share by 10 to 60% of itself, and typically moves a centre by 0.1 eV, or by 0.3 for an early metal's d and 0.7 for a metal's p."}, "notes": ["Our DFT code projects the states on free atoms' orbitals, made orthogonal by Löwdin's method, and our own script averages over energy, so counts and shares are approximate.", "A shell's centre is the mean energy of the middle 80% of its filled states, over all its element's atoms, and its marks are the means around their 10% and 90% points. Its count includes its share of the bonds, so a formally empty shell has one too.", "What a shell has below the lowest energy that is counted, as in the 2s bands of N, O and F, is left out, so its count can be short.", "Energies are from the valence-band top, and states are counted down to −12 eV, or −17 for K 3p. A shell may have gaps between its marks, so its centre is a mean and needn't be a level. Weight in a distant band can pull a mark far out, and the centre too.", "In reality the 5f states of U are much changed by spin–orbit coupling and by correlation, which are left out, so their figures are only a rough guide.", "The shares of the highest filled and the lowest empty state are means over any states that are degenerate with them. Those within 0.3 eV can differ, since a flatter band nearby can outweigh that state.", "The rest of the states lies in shells that aren't named, such as most elements' outer s, or in no orbital, as between the atoms. Most metals' empty p shells aren't projected on, so their neighbours' counts and shares take in part of that weight.", "The d shell of U is wide enough to take in part of the neighbours' states, so its weight in the filled states can be too high.", "The remaining notes are on the crystal's structure and ground state.", "Where empty 5f levels set the gap, that in r²SCAN can be far narrower than a hybrid functional's, and we haven't tested it against measurement.", "With spin–orbit coupling a gap in r²SCAN is usually too narrow, so it needn't be nearer the real one than the gap without."], "caution": "The crystal's structure or ground state is in some doubt; see the notes after the results.", "values": {"filled_shells": {"K 3p": {"electrons_per_atom": 6.0, "centre_eV": -11.16, "lower_mark_eV": -11.4, "upper_mark_eV": -11.0}, "U 6d": {"electrons_per_atom": 1.7, "centre_eV": -3.27, "lower_mark_eV": -4.3, "upper_mark_eV": -2.1}, "U 5f": {"electrons_per_atom": 2.6, "centre_eV": -1.7, "lower_mark_eV": -3.3, "upper_mark_eV": -0.3}, "V 3d": {"electrons_per_atom": 2.9, "centre_eV": -3.34, "lower_mark_eV": -4.4, "upper_mark_eV": -1.9}, "O 2p": {"electrons_per_atom": 4.6, "centre_eV": -2.27, "lower_mark_eV": -4.1, "upper_mark_eV": -0.6}}, "shares_within_0.3_eV_of_the_valence_band_top_percent": {"O 2p": 68, "U 5f": 23, "V 3d": 1, "the rest": 8}, "shares_within_0.3_eV_of_the_conduction_band_bottom_percent": {"U 5f": 72, "V 3d": 21, "O 2p": 6, "the rest": 1}, "shares_of_the_highest_filled_state_percent": {"O 2p": 71, "U 5f": 20, "V 3d": 1, "the rest": 7}, "shares_of_the_lowest_empty_state_percent": {"U 5f": 54, "V 3d": 34, "O 2p": 9, "U 6d": 1, "the rest": 2}}, "structure": {"cell": {"a": 6.705, "b": 8.347, "c": 10.482, "beta": 102.4}, "sites": [["K", "4e", 0.0354, 0.2103, 0.3414], ["U", "4e", 0.4862, 0.0217, 0.1805], ["V", "4e", 0.3805, 0.6464, 0.9477], ["O", "4e", 0.1426, 0.6276, 0.9488], ["O", "4e", 0.2195, 0.074, 0.135], ["O", "4e", 0.2466, 0.0306, 0.7722], ["O", "4e", 0.4014, 0.7088, 0.7845], ["O", "4e", 0.4588, 0.0617, 0.3951], ["O", "4e", 0.4572, 0.6561, 0.5058]], "relaxed_in": "r²SCAN", "starting_structure": "a calculated one from the Materials Project"}, "ground_state": {"method": "r²SCAN", "program": "our DFT code", "energy_above_hull_meV_per_atom": 0, "magnetic_order": "none"}, "notes_on_the_results": {"notes": ["The highest energy at which K 3p holds most of the states is −10.89 eV, and the next band begins 6.05 eV above that.", "The remaining notes are on the crystal's structure and ground state.", "The ground state's band edges weren't searched for again with spin–orbit coupling, so its gap with that may be too wide."]}, "run_times": {"this_property": ["Our DFT code, r²SCAN single point with density of states (36 atoms, 36 k-points, 378-point k-mesh for the density of states): 2.4 min on 16 vCPUs (AMD EPYC)."]}}